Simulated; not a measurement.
{"title": "SiH₃Cl(g) → SiH₂Cl* + H*, at the two atoms of one dimer (bare Si and bare Si) on Si(001)-2×1", "sort": "dissociative adsorption", "process": "epitaxy on Si from the vapour, or its doping, pretreatment or contamination", "equation": "SiH₃Cl(g) → SiH₂Cl* + H*", "surface": "Si(001)-2×1: rows of dimers, eight to a cell. It is clean. The site is the two atoms of one dimer (Si and Si), which are bare. In the equation, * marks a group on the surface.", "molecules": ["chlorosilane"], "series": [{"series": "dissociative adsorption, as the reaction changes (crystal: Si; face: (001)-2×1; cover of the other sites: none; at the two atoms of one dimer (bare Si and bare Si))", "what_changes": "the reaction", "here": "SiH₃Cl(g) → SiH₂Cl* + H*"}, {"series": "dissociative adsorption, as the crystal changes (reaction: SiH₃Cl(g) → SiH₂Cl* + H*; face: (001)-2×1; cover of the other sites: none; site: the two atoms of one dimer)", "what_changes": "the crystal", "here": "Si, at the two atoms of one dimer (bare Si and bare Si)"}, {"series": "dissociative adsorption, as the face changes (reaction: SiH₃Cl(g) → SiH₂Cl* + H*; crystal: Si; cover of the other sites: none)", "what_changes": "the face", "here": "(001)-2×1, at the two atoms of one dimer (bare Si and bare Si)"}, {"series": "dissociative adsorption, as the cover of the other sites changes (reaction: SiH₃Cl(g) → SiH₂Cl* + H*; crystal: Si; face: (001)-2×1; at the two atoms of one dimer (bare Si and bare Si))", "what_changes": "the cover of the other sites", "here": "none"}, {"series": "dissociative adsorption, as the site changes (reaction: SiH₃Cl(g) → SiH₂Cl* + H*; crystal: Si; face: (001)-2×1; cover of the other sites: none)", "what_changes": "the site", "here": "at the two atoms of one dimer (bare Si and bare Si)"}, {"series": "dissociative adsorption, as the site's atoms change (reaction: SiH₃Cl(g) → SiH₂Cl* + H*; crystal: Si; face: (001)-2×1; cover of the other sites: none; site: the two atoms of one dimer)", "what_changes": "the site's atoms", "here": "at the two atoms of one dimer (bare Si and bare Si)"}], "method": {"slab": "The slab has 7 atomic layers, and was built at the bulk's r²SCAN+rVV10 lattice constants. Its lowest two layers are held, as is the underside's ending of H. The top's reconstruction and cover were chosen, and weren't tested against others. For this record DFT relaxed all but the 64 held atoms of the slab's 144 (Si₁₁₂H₃₂), in a periodic cell of 15.37 by 15.37 Å at 90° (2.36 nm²) that is 25 Å high.", "dft": "Plane-wave PAW DFT in our DFT code, with a cutoff of 510 eV (around which the plane waves fade out), the single k-point (0.25, 0.25), Gaussian smearing of 0.02 eV and a dipole correction. Each gas is one molecule in a box, at the same cutoff. Structures were converged on r²SCAN+rVV10's own forces, to 0.03 eV/Å unless a doubt says otherwise, by our optimiser, in which a learned potential only chooses the next point. Each energy is then a single point with a search for lower electronic states, magnetic ones included. The values in HSE06-D3(BJ), rev-vdW-DF2 and RPBE are such single points on r²SCAN+rVV10's structures, and not those methods' own minima or saddles. RPBE has no dispersion term, so can put a state that dispersion binds, as it does a large adsorbed molecule, far too high.", "search": "Paths were searched with the potential PET-MAD (PET-MAD-S 1.6, learned from r²SCAN without spin), with D3(BJ) added. From 2 choices of reacting atoms it relaxed 213 poses with the bonds half made, tried to climb from 31 of them to saddles, and drove the bonds from 36 other starts, and found 11 paths, repeats included. Some of those tries were on this slab with its other bare atoms of group IV capped by H, since the potential can let them catch the fragments. A saddle from there was only a first guess on the bare slab. 3 of the lowest paths were then tried in DFT. The record gives one that runs downhill from the gas if there is one, and otherwise the lowest, preferring those without side reactions. Each saddle has a negative curvature in DFT, and was followed down on both sides. A lower path, or another reaction altogether, may exist. Any barrier between the gas and the path's start wasn't searched for in DFT.", "zero_point_terms": "They are harmonic, from the vibrations of 11 atoms at and around the reacting bonds, with all the others held. Each is for r²SCAN+rVV10's own states, and needn't suit a method whose value is between others.", "warnings": "The optimiser's points go through the program's interface for dynamics, which can warn of a trajectory's energy whenever the search jumps to an unrelated structure. A real change of electronic state at a given structure shows against its single point, and is then listed as a doubt."}, "known_errors": ["This sort of step missed our check against measurements. Against 3 measured activation energies of hydrides' and HCl's sticking on Si(001) and Ge(001), with zero-point terms added and the lowest of our mechanisms for each, r²SCAN+rVV10 was off by 0.33 eV on average (98% of their mean size), and too low in each. On the same structures the error was 0.26 eV (77%) in HSE06-D3(BJ), 0.21 eV (62%) in rev-vdW-DF2, 0.19 eV (57%) in RPBE. An apparent activation energy of sticking is only a rough measure of the saddle's energy from the gas.", "In 94 random steps of this kind, a second search with two to four times the tries found a path more than 0.1 eV lower, or one with no barrier, in 6, where barriers averaged 1.0 eV. Six slower ones hadn't ended, and neither search can find a mechanism that wasn't among its routes.", "On our structures, mostly of non-metals, VASP's single points repeated 133 of r²SCAN+rVV10's barriers to 0.008 eV on average (1% of their mean size), and 159 reaction energies to 0.012 eV (1%). A finer k-mesh moved such values by under 0.01 eV on average (under 1%), and by 0.17 eV at most.", "Energies are electronic ones, extrapolated to no smearing, with no zero-point, thermal or entropy terms and no spin–orbit coupling. They hold for this slab and coverage, and the slab's size wasn't varied for this case."], "doubts": ["Some of these results are doubtful; see the notes after them."], "reacting_bonds": {"site_and_mechanism": "SiH₂Cl goes to a surface Si atom and H to the other", "bonds_to_form": ["Si145–Si11", "H147–Si12"], "bonds_to_break": ["Si145–H147"]}, "outcome": "One saddle was found on the path.", "values": [{"quantity": "barrier", "definition": "The energy of the saddle less that of the path's start.", "eV": {"r²SCAN+rVV10": 0.09, "HSE06-D3(BJ)": 0.14, "rev-vdW-DF2": 0.16, "RPBE": 0.15}, "agreement": "The slab's 3 methods with dispersion span 0.07 eV.", "zero_point_term_to_add_eV": {"r²SCAN+rVV10": -0.02}}, {"quantity": "saddle's energy from the gas", "definition": "The energy of the saddle less that of the reactants apart. It's negative where the saddle lies below the gas's level.", "eV": {"r²SCAN+rVV10": -0.39, "HSE06-D3(BJ)": -0.46, "rev-vdW-DF2": -0.27, "RPBE": 0.13}, "agreement": "The slab's 3 methods with dispersion agree on the sign, and span 0.19 eV, or 49% of r²SCAN+rVV10's value. RPBE, without dispersion, has the opposite sign to r²SCAN+rVV10.", "zero_point_term_to_add_eV": {"r²SCAN+rVV10": 0.01}}, {"quantity": "reverse barrier", "definition": "The energy of the saddle less that of the path's end.", "eV": {"r²SCAN+rVV10": 1.96, "HSE06-D3(BJ)": 1.99, "rev-vdW-DF2": 1.87, "RPBE": 1.77}, "agreement": "The slab's 3 methods with dispersion span 0.12 eV, or 6% of r²SCAN+rVV10's value.", "zero_point_term_to_add_eV": {"r²SCAN+rVV10": -0.03}}, {"quantity": "adsorption energy", "definition": "The energy of the path's start less that of the reactants apart. It's negative where the gas binds, before it reacts. Only places near the reacting sites were searched.", "eV": {"r²SCAN+rVV10": -0.48, "HSE06-D3(BJ)": -0.6, "rev-vdW-DF2": -0.42, "RPBE": -0.02}, "agreement": "The slab's 3 methods with dispersion agree on the sign, and span 0.18 eV, or 38% of r²SCAN+rVV10's value.", "zero_point_term_to_add_eV": {"r²SCAN+rVV10": 0.02}}, {"quantity": "reaction energy", "definition": "The energy of the path's end less that of the reactants apart. It's negative where the step releases energy. The product is the minimum in which this path ends, and may not be the lowest.", "eV": {"r²SCAN+rVV10": -2.35, "HSE06-D3(BJ)": -2.45, "rev-vdW-DF2": -2.14, "RPBE": -1.64}, "agreement": "The slab's 3 methods with dispersion agree on the sign, and span 0.31 eV, or 13% of r²SCAN+rVV10's value. RPBE, without dispersion, has the same sign as r²SCAN+rVV10.", "zero_point_term_to_add_eV": {"r²SCAN+rVV10": 0.04}}, {"quantity": "reaction energy to the lowest product found", "definition": "The same equation's energy, to the lowest product of a separate search over sites and conformers, which a learned potential proposed and DFT relaxed. No path to that product was calculated. This case's series take this value. Its route or site, before it relaxed: SiH₂Cl goes to a surface Si atom and H to the other. In it Si11 is bonded to Si145, Si27, Si23 and Si12; Si12 is bonded to H147, Si28, Si24 and Si11; Si145 is bonded to H148, H149, Cl146 and Si11; H147 is bonded to Si12.", "eV": {"r²SCAN+rVV10": -2.4, "HSE06-D3(BJ)": -2.5, "rev-vdW-DF2": -2.18, "RPBE": -1.64}, "agreement": "The slab's 3 methods with dispersion agree on the sign, and span 0.32 eV, or 13% of r²SCAN+rVV10's value. RPBE, without dispersion, has the same sign as r²SCAN+rVV10."}], "rate_constants": {"about": "log₁₀ of rates in s⁻¹ over one saddle at one site, by harmonic transition-state theory. Each takes its method's energies, and r²SCAN+rVV10's quantum vibrations of the atoms that the zero-point terms cover, with those under 50 cm⁻¹ raised to that. The spread is that of the methods with dispersion. It isn't the whole error, since tunnelling, other paths, anharmonic motion and the other atoms' entropy are left out. None is given where a barrier is too low for the theory, or from a molecule that the method binds by under 3kT. They haven't been checked against measurements, and aren't rates of growth or etching.", "tables": [{"of": "From the gas over the saddle. It's for a free site and an ideal gas at 1 Torr, and holds while adsorbed molecules mostly desorb again. None is given where they would mostly fill the site.", "rates": [{"celsius": 400, "log10_per_second": {"r²SCAN+rVV10": 4.0, "HSE06-D3(BJ)": 4.5, "rev-vdW-DF2": 3.1, "RPBE": 0.1}, "spread_in_decades": 1.4}, {"celsius": 600, "log10_per_second": {"r²SCAN+rVV10": 3.5, "HSE06-D3(BJ)": 3.9, "rev-vdW-DF2": 2.8, "RPBE": 0.5}, "spread_in_decades": 1.1}, {"celsius": 800, "log10_per_second": {"r²SCAN+rVV10": 3.3, "HSE06-D3(BJ)": 3.6, "rev-vdW-DF2": 2.7, "RPBE": 0.8}, "spread_in_decades": 0.9}, {"celsius": 1000, "log10_per_second": {"r²SCAN+rVV10": 3.1, "HSE06-D3(BJ)": 3.4, "rev-vdW-DF2": 2.6, "RPBE": 1.0}, "spread_in_decades": 0.8}]}, {"of": "From the path's start over the saddle. The molecule can desorb instead, so this doesn't rank gases by how readily they react.", "rates": [{"celsius": 400, "log10_per_second": {"r²SCAN+rVV10": 11.5, "HSE06-D3(BJ)": 11.2, "rev-vdW-DF2": 11.1, "RPBE": null}, "spread_in_decades": 0.4}, {"celsius": 600, "log10_per_second": {"r²SCAN+rVV10": 11.7, "HSE06-D3(BJ)": 11.4, "rev-vdW-DF2": 11.3, "RPBE": null}, "spread_in_decades": 0.4}, {"celsius": 800, "log10_per_second": {"r²SCAN+rVV10": 11.8, "HSE06-D3(BJ)": 11.5, "rev-vdW-DF2": 11.5, "RPBE": null}, "spread_in_decades": 0.3}, {"celsius": 1000, "log10_per_second": {"r²SCAN+rVV10": 11.8, "HSE06-D3(BJ)": 11.6, "rev-vdW-DF2": 11.6, "RPBE": null}, "spread_in_decades": 0.2}]}, {"of": "Backwards from the path's end over the saddle.", "rates": [{"celsius": 400, "log10_per_second": {"r²SCAN+rVV10": -1.9, "HSE06-D3(BJ)": -2.1, "rev-vdW-DF2": -1.2, "RPBE": -0.4}, "spread_in_decades": 0.9}, {"celsius": 600, "log10_per_second": {"r²SCAN+rVV10": 1.5, "HSE06-D3(BJ)": 1.3, "rev-vdW-DF2": 2.0, "RPBE": 2.6}, "spread_in_decades": 0.7}, {"celsius": 800, "log10_per_second": {"r²SCAN+rVV10": 3.6, "HSE06-D3(BJ)": 3.4, "rev-vdW-DF2": 4.0, "RPBE": 4.5}, "spread_in_decades": 0.6}, {"celsius": 1000, "log10_per_second": {"r²SCAN+rVV10": 5.0, "HSE06-D3(BJ)": 4.9, "rev-vdW-DF2": 5.4, "RPBE": 5.8}, "spread_in_decades": 0.5}]}]}, "notes": ["HSE06-D3(BJ)'s values are less sure, since the program warned of the surface before the step, the path's start, the saddle and the path's end (dispersion reference change)."], "states": {"about": "All of these are r²SCAN+rVV10's, unless a key names another method. An atom's number is its place in the cell, and a bonded neighbour is any atom within about 1.3 times the sum of the covalent radii, which at a saddle can be a mere contact. Energies count from the surface before the step, with any arriving gas far away. An imaginary wavenumber is from DFT's curvature along a direction that the optimiser's model gave, so its size is a lower limit. Stiff vibrations are the harmonic ones above 1300 cm⁻¹, of the atoms around the reacting bonds alone. Bader's charges are left out where their basins were doubtful, and on a slab with covalent bonds between like atoms, where their signs can mislead. Löwdin's are on another scale, and are too positive by the electrons that their orbitals miss, as their mean shows. A slab's gap and edges are those of the whole thin slab at its k-points, surface states and underside included, so they aren't the material's own. Those points omit Γ, so they can overstate even the slab's gap, and serve only to compare states. Where a molecule has no bound empty level, its LUMO is a state of its box. The dipole is the whole cell's, and is positive where its positive end is on top.", "in_order": [{"state": "the surface before the step", "is": "a minimum", "bonded_neighbours_Å": {"Si11": "Si12 2.34, Si23 2.39, Si27 2.39", "Si12": "Si24 2.33, Si28 2.33, Si11 2.34"}, "loewdin_charges_e": {"Si11": -0.12, "Si12": 0.24, "mean of all atoms": 0.04}, "gap_eV": {"r²SCAN+rVV10": 0.58, "HSE06-D3(BJ)": 0.96}, "band_edges_from_the_vacuum_eV": {"r²SCAN+rVV10": {"highest_filled": -5.34, "lowest_empty": -4.76}, "HSE06-D3(BJ)": {"highest_filled": -5.51, "lowest_empty": -4.55}}, "dipole_e_Å": -0.33}, {"state": "the arriving gas", "is": "a molecule of SiH₃Cl", "lengths_Å": {"Si145–H147": 1.48}, "stiff_vibrations_per_cm": [2246, 2255, 2256], "bonded_neighbours_Å": {"Si145": "H148 1.48, H147 1.48, H149 1.48, Cl146 2.05", "H147": "Si145 1.48"}, "loewdin_charges_e": {"Si145": 0.8, "H147": -0.08, "mean of all atoms": 0.06}, "homo_lumo_gap_eV": {"r²SCAN+rVV10": 7.31, "HSE06-D3(BJ)": 7.88}}, {"state": "the path's start", "is": "a minimum", "energy_eV": -0.48, "lengths_Å": {"Si145–Si11": 3.39, "H147–Si12": 1.77, "Si145–H147": 1.56}, "stiff_vibrations_per_cm": [1800, 2282, 2312], "bonded_neighbours_Å": {"Si11": "Si12 2.39, Si27 2.39, Si23 2.39", "Si12": "H147 1.77, Si24 2.35, Si28 2.35, Si11 2.39", "Si145": "H148 1.47, H149 1.47, H147 1.56, Cl146 2.04", "H147": "Si145 1.56, Si12 1.77"}, "loewdin_charges_e": {"Si11": -0.19, "Si12": 0.23, "Si145": 0.84, "H147": -0.08, "mean of all atoms": 0.04}, "gap_eV": {"r²SCAN+rVV10": 0.62, "HSE06-D3(BJ)": 1.0}, "dipole_e_Å": -0.09}, {"state": "the saddle", "is": "a saddle", "energy_eV": -0.39, "lengths_Å": {"Si145–Si11": 2.67, "H147–Si12": 1.61, "Si145–H147": 1.69}, "angles_deg": {"H147–Si145–Si11": 84, "Si145–H147–Si12": 114}, "imaginary_wavenumber_per_cm": 68, "stiff_vibrations_per_cm": [1682, 2217, 2265], "bonded_neighbours_Å": {"Si11": "Si23 2.37, Si27 2.37, Si12 2.38, Si145 2.67", "Si12": "H147 1.61, Si24 2.35, Si28 2.36, Si11 2.38, Si145 2.77", "Si145": "H149 1.47, H148 1.47, H147 1.69, Cl146 2.11, Si11 2.67, Si12 2.77", "H147": "Si12 1.61, Si145 1.69"}, "loewdin_charges_e": {"Si11": -0.15, "Si12": 0.22, "Si145": 0.78, "H147": -0.04, "mean of all atoms": 0.04}, "gap_eV": {"r²SCAN+rVV10": 0.63, "HSE06-D3(BJ)": 1.01}, "dipole_e_Å": -0.42}, {"state": "the path's end", "is": "a minimum", "energy_eV": -2.35, "lengths_Å": {"Si145–Si11": 2.33, "H147–Si12": 1.49, "Si145–H147": 4.04}, "stiff_vibrations_per_cm": [2160, 2192, 2227], "bonded_neighbours_Å": {"Si11": "Si145 2.33, Si27 2.36, Si23 2.36, Si12 2.41", "Si12": "H147 1.49, Si28 2.36, Si24 2.37, Si11 2.41", "Si145": "H148 1.48, H149 1.49, Cl146 2.07, Si11 2.33", "H147": "Si12 1.49"}, "loewdin_charges_e": {"Si11": 0.01, "Si12": 0.16, "Si145": 0.65, "H147": -0.04, "mean of all atoms": 0.04}, "gap_eV": {"r²SCAN+rVV10": 0.64, "HSE06-D3(BJ)": 1.02}, "dipole_e_Å": -0.28}]}, "structures": {"about": "Positions in Å of the reacting groups and the atoms that hold them, with the vacuum along +z. The slab is periodic in its plane, so two bonded atoms may be printed a cell apart. The minima and saddles are r²SCAN+rVV10's.", "the path's start": "Si11 8.31 7.69 15.27; Si12 10.61 7.69 14.65; Si23 7.80 5.87 13.80; Si24 11.41 5.66 13.77; Si27 7.80 9.50 13.80; Si28 11.41 9.72 13.77; Si145 10.74 7.68 17.62; Cl146 12.37 7.67 18.85; H147 11.43 7.69 16.22; H148 9.99 6.42 17.75; H149 9.99 8.93 17.77", "the saddle": "Si11 8.35 7.69 15.13; Si12 10.69 7.69 14.70; Si23 7.80 5.83 13.78; Si24 11.41 5.64 13.78; Si27 7.80 9.55 13.78; Si28 11.41 9.73 13.78; Si145 9.86 7.67 17.34; Cl146 11.46 7.64 18.71; H147 11.15 7.69 16.25; H148 9.25 6.35 17.62; H149 9.25 8.97 17.66", "the path's end": "Si11 8.46 7.71 14.97; Si12 10.87 7.70 14.98; Si23 7.79 5.80 13.75; Si24 11.41 5.72 13.81; Si27 7.81 9.58 13.70; Si28 11.41 9.67 13.80; Si145 7.36 7.97 17.01; Cl146 7.58 9.95 17.58; H147 11.35 7.70 16.39; H148 7.87 7.12 18.11; H149 5.90 7.73 16.83"}, "notes_on_the_results": {"doubts": ["The program warned of the lowest product in HSE06-D3(BJ) (dispersion reference change)."]}, "run_times": ["relaxations with the learned potential PET-MAD and D3(BJ) (144 atoms): 34 s on 8 vCPUs (AMD EPYC).", "r²SCAN+rVV10 relaxation in our DFT code, with the learned potential PET-MAD choosing the steps, 11 runs (144 to 149 atoms): 44 to 254 s each on 16 vCPUs (AMD EPYC, Intel Xeon).", "r²SCAN+rVV10 single point in our DFT code, with a search for lower electronic states, 14 runs (144 to 149 atoms): 110 to 312 s each on 16 vCPUs (AMD EPYC, AMD EPYC 9755, Intel Xeon).", "search for the step's paths with the learned potential PET-MAD and D3(BJ), 2 runs (149 to 163 atoms): 2,351 to 10,017 s each on 16 vCPUs (AMD EPYC, Intel Xeon).", "r²SCAN+rVV10 relaxation of a molecule in our DFT code, with the learned potential PET-MAD choosing the steps (5 atoms): 15 s on 8 vCPUs (AMD EPYC).", "r²SCAN+rVV10 single point of a molecule in our DFT code, with a search for lower electronic states (5 atoms): 17 s on 8 vCPUs (AMD EPYC).", "r²SCAN+rVV10 search for saddles and their ends in our DFT code, with the learned potential PET-MAD choosing the steps (149 atoms): 1,039 s on 16 vCPUs (AMD EPYC).", "search for the lowest product with the learned potential PET-MAD and D3(BJ) (149 atoms): 289 s on 16 vCPUs (Intel Xeon).", "rev-vdW-DF2 single point in our DFT code, with a search for lower electronic states, 2 runs (144 to 149 atoms): 54 to 128 s each on 16 vCPUs (AMD EPYC, AMD EPYC 9755).", "RPBE single point in our DFT code, with a search for lower electronic states, 2 runs (144 to 149 atoms): 43 to 104 s each on 16 vCPUs (AMD EPYC, AMD EPYC 9755).", "HSE06-D3(BJ) single point in our DFT code, with a search for lower electronic states (149 atoms): 27 s on one H100.", "rev-vdW-DF2 single point of a molecule in our DFT code, with a search for lower electronic states (5 atoms): 19 s on 8 vCPUs (AMD EPYC).", "RPBE single point of a molecule in our DFT code, with a search for lower electronic states (5 atoms): 10 s on 8 vCPUs (AMD EPYC).", "HSE06-D3(BJ) single point of a molecule in our DFT code, with a search for lower electronic states (5 atoms): 18 s on 8 vCPUs (AMD EPYC).", "HSE06-D3(BJ) single point in our DFT code, with a search for lower electronic states (144 atoms): 22 s on one H200.", "rev-vdW-DF2 single points on 3 structures in our DFT code, with a search for lower electronic states (149 atoms): 305 s on 16 vCPUs (AMD EPYC).", "RPBE single points on 3 structures in our DFT code, with a search for lower electronic states (149 atoms): 171 s on 16 vCPUs (AMD EPYC).", "HSE06-D3(BJ) single points on 3 structures in our DFT code, with a search for lower electronic states (149 atoms): 56 s on one H200.", "r²SCAN+rVV10 force constants by finite differences in our DFT code, 4 runs (144 to 149 atoms): 332 to 1,284 s each on 16 vCPUs (AMD EPYC, Intel Xeon).", "r²SCAN+rVV10 force constants by finite differences in our DFT code (5 atoms): 81 s on 8 vCPUs (AMD EPYC)."]}